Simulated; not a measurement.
{"formula": "Mg14ZnNiO16", "space_group": "Pmmm", "property": "refractive index and optical absorption", "method": {"name": "r²SCAN+U by independent particles, moved to HSE06's gap, without excitons, local fields, phonons or spin–orbit coupling", "program": "dft", "known_error": "We have no test on magnets, and in our tests on 54 other crystals with direct gaps over 1.2 eV, it missed the refractive index measured below the gap by 3% on average."}, "notes": ["In a magnet one shift for all transitions is crude, and those within an ion's own shell, which colour many such crystals, are missing.", "The onsets share the error of HSE06's gap. In our tests on 44 magnetic insulators of 3d metals, HSE06 missed the measured gap, mostly an edge of absorption, by 0.7 eV on average, and was usually too wide.", "The remaining notes are on the crystal's structure and ground state.", "In our tests on oxides of divalent Mn or Ni, the gap in r²SCAN with a U was mostly too narrow, by up to 1.8 eV.", "r²SCAN+U can choose the wrong magnetic order, or give one to a crystal that really has none."], "structure": {"cell": {"a": 4.207, "b": 8.412, "c": 8.417}, "sites": [["Mg", "1a", 0, 0, 0], ["Mg", "1c", 0, 0, 0.5], ["Mg", "2o", 0.5, 0.2503, 0], ["Mg", "2p", 0.5, 0.2512, 0.5], ["Mg", "2s", 0.5, 0, 0.2501], ["Mg", "2t", 0.5, 0.5, 0.2511], ["Mg", "4u", 0, 0.2508, 0.2505], ["Zn", "1e", 0, 0.5, 0], ["Ni", "1g", 0, 0.5, 0.5], ["O", "1b", 0.5, 0, 0], ["O", "1d", 0.5, 0, 0.5], ["O", "1f", 0.5, 0.5, 0], ["O", "1h", 0.5, 0.5, 0.5], ["O", "2m", 0, 0.2473, 0], ["O", "2n", 0, 0.2487, 0.5], ["O", "2q", 0, 0, 0.2503], ["O", "2r", 0, 0.5, 0.2519], ["O", "4v", 0.5, 0.2508, 0.25]], "relaxed_in": "r²SCAN+U (U = 2.4 eV on Ni)", "starting_structure": "a calculated one from the Materials Project"}, "values": {"refractive_index_at_long_wavelengths": 1.73, "electronic_permittivity": 2.99, "refractive_index_at_589_nm": 1.75, "refractive_index_at_589_nm_by_polarisation": {"along a": 1.75, "along b": 1.74, "along c": 1.75}, "birefringence_at_long_wavelengths": 0.014, "birefringence_at_589_nm": 0.016, "abbe_number": 57, "onset_of_direct_absorption_at_1_per_μm_eV": 5.2, "onset_above_band_gap_eV": 0.08, "onset_of_direct_absorption_at_10_per_μm_eV": 5.67, "direct_absorption_at_589_nm_per_μm": 0, "efficiency_of_an_ideal_solar_cell_0.5_μm_thick_by_direct_absorption_percent": 0.0}, "ground_state": {"method": "r²SCAN+U", "program": "dft", "energy_above_hull_meV_per_atom": 6, "magnetic_order": "antiferromagnetic"}, "notes_on_the_results": {"notes": ["Every transition is moved up by 1.23 eV, which makes the least direct gap 5.13 eV, as in HSE06. That is also its band gap, to within 0.02 eV. The calculated cell, of 64 atoms, is nearly 32 copies of a smaller one, whose bands it folds together, so the least direct gap here may be an indirect gap of that smaller cell.", "The transition across r²SCAN+U's least direct gap is forbidden or nearly so: its Kane energy 2|p|²/m is under 0.01 eV. The first transition at that point whose mean Kane energy is 1 eV or more lies 0.90 eV higher.", "Some polarisation reaches 1 per μm at 5.18 eV, and at 6.08 eV all of them do, a spread of 0.90 eV. By axis, it is first reached at 5.18 eV along a, 6.08 eV along b and 5.23 eV along c.", "Up to 12 eV, the mean ε₂, smoothed by 0.1 eV, has a peak of 0.65 at 6.0 eV."]}, "run_times": {"this_property": ["HSE06 single point with band energies (64 atoms, 6 k-points, bands at 4 k-points, spin-polarised): 59 s on 32 vCPUs (AMD EPYC).", "r²SCAN+U single point with independent-particle optics (64 atoms, 90 k-points, 425 bands, k·p interpolation between the k-points, spin-polarised): 4.2 min on 16 vCPUs (AMD EPYC).", "r²SCAN+U single point with independent-particle optics (64 atoms, 90 k-points, 1 k-point for the optics, 105 empty bands, spin-polarised): 1.8 min on 16 vCPUs (AMD EPYC).", "Together these used 2.1 vCPU-hours."]}}